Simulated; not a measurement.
{"formula": "Sr2MgBi2", "space_group": "Cmc2_1", "property": "lattice thermal conductivity", "of": {"temperature_K": 600}, "method": {"name": "the phonons' Boltzmann equation with three-phonon, four-phonon and isotope scattering, and wave-like tunnelling between branches, on forces from r²SCAN+rVV10", "program": "The DFT code, phono3py 4.13 and FourPhonon 1.3, with our own scripts for the force constants", "known_error": "In our test of r²SCAN near 300 K on 7 crystals with such strongly damped phonons, it was typically a factor of 1.4 from the measured value, and mostly too low."}, "notes": ["Sr and Mg are ordered here on sites with like surroundings, over which a real sample may mix them at random. The conductivity is the ordered model's. Scattering by disorder is left out, so the disordered alloy's may be several times lower, above all where it mixes unlike masses.", "The conductivity is a mean over directions, for the perfect lattice as it is at 0 K, whether or not that survives to this temperature.", "The force constants were fitted to the forces in 142 randomly displaced supercells, with Born charges found by perturbation theory with r²SCAN.", "The strongest bonds set the cubic forces' share, which says little of a loosely held atom.", "The carriers' medians are weighted by the heat that each mode carries, and that of the free path needn't be the product of the other two. These medians follow whichever modes still carry the heat, so more scattering can raise them.", "Branches are counted from the lowest at each wavevector.", "The phonons' mesh has 810 wavevectors, and a listed mode's share of the heat is that of all its equivalent wavevectors together. The modes nearest Γ also stand for the longer waves that the mesh misses, so their shares, and those of the lowest frequencies, depend on the mesh.", "Tunnelling between branches is in the conductivity, and is left out of the shares of the heat and of the medians.", "An element's sites are numbered in the order in which the structure lists them.", "Wavevectors q are in the reciprocal axes of the conventional cell. After ≡ comes the shortest equivalent one.", "The vibrations are calculated without spin–orbit coupling, which can shift them with such heavy atoms.", "The remaining notes are on the crystal's structure and ground state.", "The ground state's two gaps alone don't show whether spin–orbit coupling has inverted the bands.", "Without spin–orbit coupling, the gap in r²SCAN+rVV10 of a compound of Pb, Bi or Po can be far wider than the real one, as it is in PbTe and Bi₂Te₃.", "With spin–orbit coupling a gap in r²SCAN+rVV10 is usually too narrow, unless the bands are inverted, so it needn't be nearer the real one than the gap without."], "caution": "Some of these results are doubtful; see the notes after them.", "values": {"conductivity_W_per_m_K": 0.77, "conductivity_by_axis_W_per_m_K": {"a": 1.0, "b": 0.62, "c": 0.68}, "isotopically_pure_conductivity_W_per_m_K": 0.77, "conductivity_in_100_nm_grains_W_per_m_K": 0.61, "conductivity_by_axis_within_one_100_nm_grain_W_per_m_K": {"a": 0.78, "b": 0.49, "c": 0.56}, "frequency_below_which_heat_is_carried_in_100_nm_grains_cm-1": {"50%": 33, "90%": 74}, "percent_of_heat_by_the_lowest_three_branches_in_100_nm_grains": 66, "lattice_thermal_diffusivity_mm2_per_s": 0.66, "isochoric_heat_capacity_MJ_per_m3_K": 1.17, "heat_carriers": {"median_free_path_nm": 13, "median_speed_km_per_s": 1.5, "median_lifetime_ps": 7.5, "percent_of_heat_capacity_that_carries_half_the_heat": 0.95}, "frequency_below_which_heat_is_carried_cm-1": {"50%": 28, "90%": 68}, "percent_of_heat_by_frequency_cm-1": {"0 to 10": 7, "10 to 20": 26, "20 to 30": 23, "30 to 40": 14, "40 to 50": 9, "50 to 60": 6, "60 to 70": 5, "70 to 80": 4, "80 to 90": 1, "over 90": 4}, "percent_of_heat_by_branch": {"1": 24, "2": 20, "3": 29, "4": 5, "5": 3, "6": 4, "7 to 30": 15}, "modes_that_carry_the_most_heat": [{"branch": 3, "at": "q = (1/15, 0, 0)", "equivalent_wavevectors": 2, "frequency_cm-1": 16, "speed_km_per_s": 3.5, "lifetime_ps": 61, "percent_of_heat": 5.0}, {"branch": 3, "at": "q = (0, 0, 1/9)", "equivalent_wavevectors": 2, "frequency_cm-1": 11, "speed_km_per_s": 2.2, "lifetime_ps": 81, "percent_of_heat": 2.7}, {"branch": 2, "at": "q = (1/15, 1/3, 1/9)", "equivalent_wavevectors": 8, "frequency_cm-1": 16, "speed_km_per_s": 1.8, "lifetime_ps": 31, "percent_of_heat": 2.4}, {"branch": 3, "at": "q = (0, 1/3, 1/9)", "equivalent_wavevectors": 4, "frequency_cm-1": 22, "speed_km_per_s": 2.7, "lifetime_ps": 22, "percent_of_heat": 2.3}, {"branch": 3, "at": "q = (1/15, 0, 1/9)", "equivalent_wavevectors": 4, "frequency_cm-1": 22, "speed_km_per_s": 3.3, "lifetime_ps": 17, "percent_of_heat": 2.3}, {"branch": 3, "at": "q = (0, 1/3, 0)", "equivalent_wavevectors": 2, "frequency_cm-1": 19, "speed_km_per_s": 2.9, "lifetime_ps": 26, "percent_of_heat": 2.2}, {"branch": 1, "at": "q = (1/15, 0, 1/9)", "equivalent_wavevectors": 4, "frequency_cm-1": 10, "speed_km_per_s": 1.4, "lifetime_ps": 86, "percent_of_heat": 2.2}, {"branch": 3, "at": "q = (1/15, 1/3, 1/9)", "equivalent_wavevectors": 8, "frequency_cm-1": 29, "speed_km_per_s": 3.1, "lifetime_ps": 7.9, "percent_of_heat": 1.9}], "heat_capacity_weighted_anharmonic_linewidth_percent_of_frequency": 4.5, "cubic_forces_at_classical_thermal_displacements_percent_of_harmonic": 27, "four_phonon_percent_of_heat_carrying_phonons_scattering": 14, "tunnelling_percent_of_conductivity": 12}, "structure": {"cell": {"a": 4.862, "b": 18.159, "c": 7.985}, "sites": [["Sr", "4a", 0, 0.0268, 0], ["Sr", "4a", 0, 0.2021, 0.3256], ["Mg", "4a", 0, 0.4047, 0.158], ["Bi", "4a", 0, 0.1725, 0.7499], ["Bi", "4a", 0, 0.4345, 0.7861]], "relaxed_in": "r²SCAN+rVV10", "starting_structure": "a calculated one from the Open Quantum Materials Database"}, "ground_state": {"method": "r²SCAN+rVV10", "program": "dft", "energy_above_hull_meV_per_atom": 0, "magnetic_order": "none"}, "notes_on_the_results": {"notes": ["The conductivity would be 17% higher without four-phonon scattering, and 1% lower in the relaxation-time approximation.", "Our own correction for the longest sound waves, which phono3py's mesh samples poorly, gives 11% of the conductivity.", "The grains' walls are taken to scatter every phonon. The conductivity in grains includes 0.09 W/(m K) of tunnelling, which was calculated again with the walls' scattering added to the modes' widths. The values by axis within one grain include tunnelling.", "Tunnelling isn't calculated again for the mean values without four-phonon scattering and with one isotope of each element, but is held at 0.09 W/(m K).", "By the fitted force constants, the lowest optical mode at Γ is 47 cm⁻¹, moving the atoms mostly along b, with 81% of its kinetic energy on Bi (42% on Bi2 and 39% on Bi1) and 17% on Sr (10% on Sr2); and the lowest mode of the waves that double the cell, at q = (1, 0, 1/2) ≡ (0, 1, 1/2), is 17 cm⁻¹, with 63% of its kinetic energy on Bi (49% on Bi1 and 14% on Bi2) and 35% on Sr (27% on Sr2). Under 40 cm⁻¹ the fit can be off by tens of cm⁻¹, and can hide a weak instability. A mode can be low because its atoms are heavy, so these shares needn't show which atom is held most loosely.", "At 600 K its phonons are strongly damped. Heat then also shifts their frequencies, which is left out, and can change the value by a third or more.", "A separate calculation of its harmonic spectrum, by frozen waves, found no imaginary mode at its own wavevectors."]}, "run_times": {"this_property": ["Drawing of randomly displaced supercells: 1 s on 4 vCPUs (Intel Xeon).", "r²SCAN+rVV10 single point, 146 runs: from 6 s (30 atoms, 2×2×2 k-mesh) to 26 s (50 atoms, 2×2×2 k-mesh) on 16 vCPUs (AMD EPYC), summing to 32 min.", "r²SCAN DFPT permittivity and Born charges with their ground state (10 atoms, 60 k-points, 405-point k-mesh for the density and further k-points of its own for the field's response): 2.3 min on 16 vCPUs (AMD EPYC).", "phono3py and FourPhonon, phonon Boltzmann transport with three-phonon scattering and randomly sampled four-phonon processes, after a fit of force constants to given forces (10 atoms, 810 three-phonon q-points): 2.5 min on 16 vCPUs (Intel Xeon).", "Together these used 9.8 vCPU-hours."]}}